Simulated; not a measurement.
{"formula": "Li2B4O7", "space_group": "I4_1cd", "property": "relaxed structure and ground state", "method": {"name": "revPBE+D3", "program": "dft", "in_general": "The crystal is relaxed with density functional theory in a plane-wave PAW code, using revPBE+D3, with spin. That is revPBE, a GGA functional, with the D3(BJ) correction for dispersion forces. DFT starts from a learned potential's guess (PET-MAD or PET-OMat) where that lies near the starting structure, and from the starting structure too where the guess goes far. A few collinear magnetic orders are tried wherever a moment survives, and the relaxation keeps the starting symmetry unless such an order lowers it. All this is at 0 K, for perfectly ordered crystals, without zero-point energy, spin–orbit coupling or a Hubbard U."}, "structure": {"cell": {"a": 9.461, "c": 10.246}, "sites": [["Li", "16b", 0.1453, 0.1608, 0], ["B", "16b", 0.0559, 0.1119, 0.7294], ["B", "16b", 0.0897, 0.332, 0.5987], ["O", "8a", 0, 0, 0.1455], ["O", "16b", 0.0546, 0.3417, 0.0791], ["O", "16b", 0.0641, 0.18, 0.3051], ["O", "16b", 0.1424, 0.2172, 0.6624]], "relaxed_in": "revPBE+D3", "starting_structure": "a measured one from the Crystallography Open Database", "before_relaxation": {"space_group": "I4_1cd", "cell": {"a": 9.479, "c": 10.29}, "sites": [["Li", "16b", 0.1497, 0.1651, 0], ["B", "16b", 0.0537, 0.1125, 0.7316], ["B", "16b", 0.0861, 0.3319, 0.5999], ["O", "8a", 0, 0, 0.1492], ["O", "16b", 0.0568, 0.3438, 0.0803], ["O", "16b", 0.0671, 0.1776, 0.3054], ["O", "16b", 0.1372, 0.2183, 0.6645]]}}, "values": {"volume_Å3_per_atom": 8.82, "density_g_per_cm3": 2.45, "formation_energy_eV_per_atom": -2.356, "band_gap_eV": 6.47, "least_direct_gap_eV": 6.52, "magnetic_order": "none"}, "measured": ["Measured at an unlisted temperature: a = 9.479 Å and c = 10.290 Å (Muradyan et al., Kristallografiya 34, 1400, 1989; COD 1511473). The relaxed volume is 0.8% smaller. In the measured cell, the relaxed fractional coordinates put every atom within 0.06 Å of its measured place."], "notes_on_the_results": {"notes": ["Relaxed Li₂B₄O₇: space group I4_1cd, 52 atoms in the primitive cell, 8.82 Å³ per atom, 2.45 g/cm³", "Neighbours: Li has 7 O (4 at 1.97 to 2.18 and 3 at 2.54 to 2.85 Å) [3 more O at 3.22 to 3.27 Å]. B1 has 4 O (2 at 1.46, 1 at 1.51 and 1 at 1.52 Å). B2 has 3 O (1 at 1.36 and 2 at 1.38 Å). O1 has 2 B at 1.46 Å (108° apart) and 2 Li at 2.54 Å. O2 has 2 B at 1.38 and 1.51 Å (120° apart) and 2 Li at 2.02 and 2.08 Å. O3 has 2 B at 1.38 and 1.52 Å (116° apart) and 2 Li at 1.97 and 2.82 Å. O4 has 2 B at 1.36 and 1.46 Å (124° apart) and 1 Li at 2.18 Å. The shortest Li–B distance is 2.70 Å and Li–Li 3.15 Å.", "Formation energy: −2.356 eV per atom, from bcc Li (space group Im-3m), α-rhombohedral B (space group R-3m) and O₂ molecules.", "Magnetism: no moments survive from a start with parallel spins.", "Band gap (revPBE+D3): 6.47 eV, indirect, from the zone-boundary point k = (0, 0, 1) to Γ. The least direct gap is 6.52 eV, at Γ. Here k is in the reciprocal axes of the conventional cell."]}, "run_times": {"this_calculation": ["The learned potential PET-MAD, first guess at the structure, which DFT may not use (52 atoms): 11 s on 4 vCPUs (Intel Xeon).", "revPBE+D3 single point (52 atoms, 3×3×3 k-mesh, spin-polarised): 72 s on 4 vCPUs (Intel Xeon).", "revPBE+D3 single point (52 atoms, 5×5×5 k-mesh): 13 s on 16 vCPUs (Intel Xeon).", "revPBE+D3 relaxation (52 atoms, 3×3×3 k-mesh, 11 steps): 61 s on 16 vCPUs (AMD EPYC).", "revPBE+D3 single point with band energies, 2 runs (52 atoms, 3×3×3 k-mesh): 28 s (bands at 37 k-points) and 30 s (bands at 12 k-points) on 16 vCPUs.", "s-dftd3, D3 dispersion energies at several volumes (52 atoms): 2 s on 4 vCPUs (AMD EPYC).", "Together these used 41 vCPU-minutes."]}}